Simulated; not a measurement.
{"formula": "GaN", "space_group": "P6_3mc", "property": "point defect", "of": {"defect": "W on Ga's site"}, "method": {"name": "DD-RSH-CAM supercell at one k-point, with the atoms relaxed from where r²SCAN left them after a search in PBEsol, and corrected for its size, with r²SCAN's changes of energy in a larger supercell of 140 atoms", "program": "VASP 6.6.1, with our DFT code for the band gap and the permittivities, and pydefect 0.10.1 for the correction", "known_error": "Only four levels of V to Ni in semiconductors were checked, which were 0.5 eV from measured ones on average and up to 1.2; those tests had no larger supercell, no relaxation in the hybrid and no 4d or 5d guest. This method failed a later check on impurities of many sorts, though it would have passed without the cases in Ge. It missed 6 of 24 measured levels, and we allowed at most a fifth. With each missed one put at a band edge, it was off by 19% of the gap on average, and a guess of mid-gap by 28%. That leaves out 82 more, which it hadn't settled or hadn't been run for. Of the 17 in hosts other than Ge it missed 3, and was off by 14%, against that guess's 25%."}, "notes": ["Charges from +3 to +1 were calculated, in a supercell of 72 atoms whose images lie 9.5 Å apart. There, at one mean-value k-point, away from Γ, VASP relaxed eleven defect structures with PBEsol, and then, with r²SCAN, the best at each charge that the defect held. A relaxation stops, often at its first step in the second functional, once it is predicted to gain under 4 meV more in the first or 8 meV in the second, and that gain is counted. One that runs out of steps may have up to 50 meV left. The size correction (after Kumagai and Oba) uses a static permittivity of 9.6 to 10.6 by axis.", "Where W has a partly filled d or f shell, its levels are less sure, since its starting structures and spins come from semilocal functionals, and a hybrid too can misplace such a shell.", "Each charge's spin was chosen at a k-point that splits degenerate levels, and in PBEsol unless another came close there, so a higher one may be the true one. Only the nearest neighbours are listed, so longer bonds may be left out.", "Spin–orbit coupling is left out, though it is strong in the 5d shell of W, so any level or spin that involves that shell is less sure.", "The remaining notes are on the crystal's structure and ground state.", "The gap in r²SCAN is typically 20 to 30% too narrow, by our tests."], "caution": "Some of these results are doubtful; see the notes after them.", "values": {"host_band_gap_eV": 3.63, "stable_charges": [3, 2, 1, 0], "further_charges_may_be_stable": true, "transition_levels": [{"charges": "+3/+2", "above_valence_band_eV": 1.75, "below_conduction_band_eV": 1.88}, {"charges": "+2/+1", "above_valence_band_eV": 2.17, "below_conduction_band_eV": 1.46}, {"charges": "+1/0", "above_valence_band_eV": null, "below_conduction_band_eV": null}], "capture_of_a_carrier": {"charge_before": 3, "captures": "electron", "zero_phonon_line_eV": 1.88, "relaxation_energy_eV": 0.61, "mean_phonon_energy_meV": 94, "huang_rhys_factor": 6.5, "classical_barrier_to_nonradiative_capture_eV": 0.66, "emission_peak_if_radiative_eV": 1.27, "emission_width_at_300_K_eV": 0.58}}, "structure": {"cell": {"a": 3.183, "c": 5.183}, "sites": [["Ga", "2b", "1/3", "2/3", 0], ["N", "2b", "1/3", "2/3", 0.3768]], "relaxed_in": "r²SCAN", "starting_structure": "a calculated one from the Materials Project"}, "ground_state": {"method": "r²SCAN", "program": "our DFT code", "energy_above_hull_meV_per_atom": 0, "magnetic_order": "none"}, "notes_on_the_results": {"notes": ["VASP then relaxed the perfect cell and three of the defect's structures in DD-RSH-CAM, on the same lattice. The perfect cell's atoms hardly moved. The valence-band top is the perfect cell's highest level, moved by r²SCAN's step from its k-point to the true top, and the gap of 3.6 eV is DD-RSH-CAM's by our DFT code. DD-RSH-CAM's share of exact exchange falls from 100% at short range to 18% at long range, which is the inverse of the crystal's electronic permittivity, and is half way between at 0.3 Å.", "With r²SCAN, VASP also relaxed the states that are stable or nearly so in a larger supercell, of 140 atoms whose images lie 12.2 Å apart, and corrected them likewise. That changed their energies by −0.05 eV at +3, +0.08 eV at +2 and +0.08 eV at +1. DD-RSH-CAM wasn't run in that cell, and its energies at those charges are given the same changes. A still larger cell might move a level by up to as much again, either way.", "As the Fermi level rises through the gap, the defect's charge goes from +3 to +2, then +1, then 0. (+3/+2) lies 1.75 eV above the valence-band top and 1.88 eV below the conduction-band bottom. (+2/+1) lies 2.17 eV above the valence-band top and 1.46 eV below the conduction-band bottom. (+1/0) isn't settled: at a charge of 0, a further electron may well be held like the one before it, but this method can't show by how much. It isn't known whether the defect can turn negative.", "Counting from the valence-band top, the study from r²SCAN's energies, in HSE06's gap of 3.2 eV, has (+3/+2) at 1.50 eV; (+2/+1) at 1.92 eV; (+1/0) not settled. That puts (+3/+2) 1.70 eV and (+2/+1) 1.27 eV below HSE06's conduction-band bottom.", "At a charge of +3, it has 4 N at 1.87 Å, where Ga had 4 N at 1.95 Å. At a charge of +2, with one unpaired electron and 84% of the atoms' spin on one W, it has 4 N at 1.91 to 1.94 Å, where Ga had 4 N at 1.95 Å. At a charge of +1, with two unpaired electrons and 88% of the atoms' spin on one W, it has 4 N at 1.97 to 2.03 Å, where Ga had 4 N at 1.95 Å.", "The defect's own relaxation in DD-RSH-CAM gained 0.04 eV at +3, 0.03 eV at +2 and 0.02 eV at +1.", "At a charge of +3 the defect can capture an electron from the conduction-band bottom, which frees 1.88 eV. The atoms then move, by 1.2 amu^½ Å in mass-weighted distance, and give 0.61 eV to phonons, so the emission peaks at 1.27 eV. Of that relaxation, 0.15 eV is the correction for the cell's size, mostly for the ions' polarisation beyond it. The motion and its forces are only those within the cell. By the forces that set off that motion, the phonons' mean energy is 94 meV, and so the Huang–Rhys factor is 6.5. That makes the band 0.56 eV wide at half its height in the cold, and 0.58 eV at 300 K. The two states' parabolas cross 0.66 eV up, which is the classical barrier to capture without light. Any error in DD-RSH-CAM's gap passes into these energies. Stiff modes rule the phonons' mean energy, so the Huang–Rhys factor is a lower bound. This isn't the light of a transition within W's own d or f shells, which wasn't calculated. This hybrid's light wasn't checked against measurement.", "The functionals r²SCAN, HSE06 and DD-RSH-CAM agree that this defect can turn positive (a donor level), and that it is stable at a charge of +3, +2, +1 and 0. A level counts here however deep it is, and needn't dope the crystal. Further charges may be stable in each. Of the levels that can be compared, (+3/+2) differs most: r²SCAN, HSE06 and DD-RSH-CAM put it 47%, 45% and 48% of the way up their gaps, and differ by 3% of the gap. Levels that aren't settled in r²SCAN, HSE06 or DD-RSH-CAM are left out of this comparison, and the functionals may differ more on those. These results aren't independent: each hybrid starts from r²SCAN's structures and spins and tries no other charge, and r²SCAN takes HSE06's band edges.", "Across a series of dopants on Ga's site in this crystal, r²SCAN, HSE06 and DD-RSH-CAM mostly agree on the trend of the levels that all three give as values. Among 13 dopants, 24 pairs of those levels have the same charges and lie at least 5% of the gap apart in some functional, and all three put 23 of these pairs in the same order. That leaves out any level that one of them doesn't settle, on which they may agree less. On whether a dopant can turn positive, negative, both or neither anywhere in the gap, they agree for 11 of the 13 whose stable charges all three give."]}, "run_times": {"this_property": ["Our DFT code, r²SCAN DFPT permittivity and Born charges with their ground state (4 atoms, 486 k-points, further k-points of its own for the field's response): 12 s on 4 vCPUs (Intel Xeon).", "Our DFT code, RPA@r²SCAN dielectric matrix at one q-point with its ground state (4 atoms, 18 k-points, 408 empty bands, 150 eV screening cutoff): 4 s on 4 vCPUs (AMD EPYC).", "Our DFT code, DD-RSH-CAM single point (4 atoms, 245 k-points): 9 s on 16 vCPUs (AMD EPYC).", "Our DFT code, r²SCAN single point (4 atoms, 245 k-points): 5 s on 4 vCPUs (AMD EPYC).", "Our DFT code, HSE06 single point (4 atoms, 245 k-points): 9 s on 16 vCPUs (AMD EPYC).", "Our DFT code, r²SCAN single point with band energies (4 atoms, 486 k-points, bands at 4 k-points): 3 s on 4 vCPUs (AMD EPYC).", "Our DFT code, r²SCAN DFPT Γ-point phonons, permittivity and Born charges with their ground state (4 atoms, 486 k-points, further k-points of its own for the field's response): 17 s on 4 vCPUs (AMD EPYC).", "pydefect, finite-size charge corrections, 22 runs: 1 to 4 s each on 4 vCPUs (AMD EPYC), summing to 56 s.", "Its runs, timed or not, include those on the perfect crystal, and the semilocal search for the defect's structures."]}}